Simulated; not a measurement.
{"formula": "LaY2Co6", "space_group": "P6/mmm", "property": "altermagnetism and spin splitting", "method": {"name": "r²SCAN", "program": "dft", "known_error": "Its classing of a given order agreed with a second analysis for all 137 antiferromagnets in our tests, so it is as sure as the calculated order and structure."}, "notes": ["The remaining notes are on the crystal's structure and ground state.", "r²SCAN puts the magnetic metals Cr, Fe and Co too low in energy beside many of their compounds, so one that has been made can seem unstable, most of all where that element is among its competing phases.", "r²SCAN can give a metal moments that are too large, or that the real one lacks, and can choose the wrong order."], "values": {"is_altermagnet": false, "largest_spin_moment_within_a_sphere_μB": 1.66, "best_other_order_less_best_altermagnet_meV_per_magnetic_atom": -244}, "structure": {"cell": {"a": 6.781, "c": 4.138}, "sites": [["La", "1a", 0, 0, 0], ["Y", "2c", "1/3", "2/3", 0], ["Co", "6k", 0.336, 0, 0.5]], "relaxed_in": "r²SCAN", "starting_structure": "a calculated one from the Alexandria database"}, "ground_state": {"method": "r²SCAN", "program": "dft", "energy_above_hull_meV_per_atom": 65, "magnetic_order": "antiferromagnetic"}, "notes_on_the_results": {"notes": ["In the calculated order, spins are parallel out to 3.95 Å, and opposed in all of the Co–Co pairs at 4.14 Å and in none at 4.50 Å. The real crystal's pattern can be another.", "It isn't an altermagnet, since a translation takes one spin's atoms to the other's, which makes the two spins' bands the same at every k-point. Of the orders that were searched, the best altermagnet lies 244 meV per Co higher. That compares the best order of each sort on the structure and k-points of the search's rougher runs, and so leaves out what each gains by relaxing."]}}